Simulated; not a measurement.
{"formula": "La2V3Si4", "space_group": "P2_1/c", "property": "electric field gradients and quadrupole couplings", "method": {"name": "r²SCAN", "program": "dft", "known_error": "In our tests on 74 crystals, none a known magnet or with a U, 83 quadrupole couplings lay typically 10% from the measured ones, but small ones can be far off, and in four salts with nearly degenerate d orbitals Fe's Mössbauer splittings were mostly 1.6 to 3 times too large."}, "notes": ["The gradients are for atoms at rest. Vzz is the tensor's principal value of largest size. A coupling is the size of eQVzz/h, for the isotope's tabulated quadrupole moment Q (Stone, IAEA, INDC(NDS)-0833, 2021). A site's number counts its element's sites in the structure's order.", "The gradients are those of the magnetic state, whose order, uneven filling of the orbitals or slight distortion can give a site a gradient or an asymmetry that the structure's symmetry forbids. Where it makes a site's atoms differ, the largest is given. An NQR line leaves out the hyperfine field of that order, which would split it.", "The remaining notes are on the crystal's structure and ground state.", "r²SCAN can give a metal moments that are too large, or that the real one lacks, and can choose the wrong order.", "r²SCAN's large moments on V made several metals' volumes over 5% too large in our tests."], "caution": "Some of these results are doubtful; see the notes after them.", "values": {"sites": {"La": {"Vzz_1e21_V_per_m2": 15.8, "asymmetry": 0.37, "isotope": "139La", "quadrupole_coupling_size_MHz": 78.6, "highest_NQR_line_MHz": 16.6}, "V1": {"Vzz_1e21_V_per_m2": -1.25, "asymmetry": 0.92, "Vzz_axis": "at 13° to its shortest bond (to Si)", "isotope": "51V", "quadrupole_coupling_size_MHz": 1.58, "highest_NQR_line_MHz": 0.307}, "V2": {"Vzz_1e21_V_per_m2": -1.12, "asymmetry": 0.64, "Vzz_axis": "towards a neighbouring Si", "isotope": "51V", "quadrupole_coupling_size_MHz": 1.41, "highest_NQR_line_MHz": 0.289}, "Si1": {"Vzz_1e21_V_per_m2": 2.55, "asymmetry": 0.64}, "Si2": {"Vzz_1e21_V_per_m2": 3.25, "asymmetry": 0.1}}}, "structure": {"cell": {"a": 7.13, "b": 7.072, "c": 6.947, "beta": 109.05}, "sites": [["La", "4e", 0.3184, 0.1615, 0.4405], ["V", "2a", 0, 0, 0], ["V", "4e", 0.2314, 0.6654, 0.2452], ["Si", "4e", -0.0043, 0.132, 0.6285], ["Si", "4e", 0.3966, 0.5544, 0.6117]], "relaxed_in": "r²SCAN", "starting_structure": "a guess, made by putting other elements into a known structure and scaling its cell"}, "ground_state": {"method": "r²SCAN", "program": "dft", "energy_above_hull_meV_per_atom": 197, "magnetic_order": "antiferromagnetic"}, "notes_on_the_results": {"notes": ["By Löwdin's projections, V1's d orbitals hold 3.84 electrons, and dxy + dx²−y² − (dxz + dyz)/2 − dz² is −0.05, with z along the axis of Vzz; V2's d orbitals hold 3.92 electrons, and dxy + dx²−y² − (dxz + dyz)/2 − dz² is −0.04, with z along the axis of Vzz. These counts move charge from anions to cations, so they compare only between sites with like neighbours, and to about 0.03 electron. A positive imbalance makes Vzz more positive, but uneven p orbitals, which aren't counted, often outweigh it.", "At La, Si1 and Si2, a coarser mesh of k-points may change the gradient by up to a quarter, or by 0.04 × 10²¹ V/m² where it is small.", "Where the asymmetry is near 1, Vzz's sign and axis say little."]}, "run_times": {"this_property": ["r²SCAN single point with electric field gradients, 2 runs (36 atoms, spin-polarised): 71 s (90 k-points) and 1.9 min (168 k-points) on 16 vCPUs (AMD EPYC).", "r²SCAN single point (36 atoms, 140 k-points, spin-polarised): 2.5 min on 16 vCPUs (AMD EPYC).", "Together these used 90 vCPU-minutes."]}}